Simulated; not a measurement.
{"formula": "Ba2YInO5", "space_group": "Cmc2_1", "property": "Bader charges", "method": {"name": "r²SCAN, with Bader's analysis of the density", "program": "our DFT code", "known_error": "In our tests on over 100 crystals, our DFT code's and VASP's mean charges of an element differed by 0.01 e in the median, and by about 0.3 e at most, in perchlorates, where our DFT code's match a calculation with all the electrons."}, "notes": ["Sites are numbered by element in the order of the structure's list, and are given only where an element's atoms differ by 0.05 e or more.", "A Bader charge is not an oxidation state: in a salt it's usually smaller, and in an alloy it also counts how the atoms share the space.", "Our own script averages the atoms' charges, and gives any maximum of the density on a bond between two like atoms of a non-metal or metalloid to those atoms.", "The remaining notes are on the crystal's structure and ground state.", "The gap in r²SCAN is typically 20 to 30% too narrow, by our tests."], "structure": {"cell": {"a": 3.579, "b": 14.394, "c": 11.633}, "sites": [["Ba", "4a", 0, 0.1033, 0], ["Ba", "4a", 0, 0.1434, 0.3968], ["Y", "4a", 0, 0.2171, 0.6766], ["In", "4a", 0, 0.4766, 0.2319], ["O", "4a", 0, 0.055, 0.6467], ["O", "4a", 0, 0.2782, 0.0497], ["O", "4a", 0, 0.3186, 0.2963], ["O", "4a", 0, 0.3722, 0.6927], ["O", "4a", 0, 0.4912, 0.9044]], "relaxed_in": "r²SCAN", "starting_structure": "a calculated one from the Alexandria database"}, "values": {"mean_charges_e": {"Ba": 1.53, "Y": 2.18, "In": 1.81, "O": -1.41}, "charges_of_unlike_sites_e": {"O1": -1.34, "O2": -1.46, "O3": -1.45, "O4": -1.42, "O5": -1.36}, "mean_basin_volumes_Å3": {"Ba": 23.1, "Y": 12.8, "In": 13.6, "O": 15.4}}, "ground_state": {"method": "r²SCAN", "program": "our DFT code", "energy_above_hull_meV_per_atom": 41, "magnetic_order": "none"}, "run_times": {"this_property": ["Our DFT code, r²SCAN single point with Bader charges (18 atoms, 180 k-points): 58 s on 4 vCPUs (AMD EPYC)."]}}